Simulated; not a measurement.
{"formula": "MnPtSb", "space_group": "F-43m", "property": "phonon spectrum", "method": {"name": "harmonic phonons by finite displacements in r²SCAN", "program": "The DFT code for the forces and phonopy 4.13 for the interpolation, with our own scripts for the force constants and sums", "known_error": "In our tests on crystals that r²SCAN makes magnetic metals, the highest optical frequency at Γ, without any longitudinal shift, was typically 4% from the measured one and at worst 19% (12 crystals), but it gave a stable ferromagnet (hcp Co) a large imaginary mode in two programs."}, "notes": ["The force constants are from frozen waves at 6 distinct wavevectors, on a superlattice that is at least 12 Å across.", "The electrons are smeared by 0.15 eV, which weakens any anomaly that comes from the Fermi surface.", "The sums over the modes are given whether or not the crystal survives to each temperature, and leave out anharmonicity, thermal expansion, the electrons' part and the spins' part.", "The k-points can move a metal's low modes far: in our tests a denser mesh raised one by half in one metal, and made a large imaginary one real in another.", "An instability that the Fermi surface causes between the calculated wavevectors could be missed, as could a weak one to a uniform strain.", "The Debye temperature is that of a Debye spectrum with the same mean frequency, and can lie far from the usual one, which rests on the sound waves.", "The dispersion's lines are in the reciprocal axes of the conventional cell, and run from Γ up to the wave that doubles the primitive cell. A point with * is interpolated, which is least sure for the lowest branches, and can make a real mode imaginary.", "The values leave out spin–orbit coupling.", "The remaining notes are on the crystal's structure and ground state.", "r²SCAN can give a metal moments that are too large, or that the real one lacks, and can choose the wrong order.", "r²SCAN's large moments on Mn made several metals' volumes over 5% too large in our tests."], "caution": "The crystal's structure or ground state is in some doubt; see the notes after the results.", "values": {"has_imaginary_modes": false, "highest_frequency_cm-1": 202, "optical_frequencies_at_gamma_cm-1": [161, 161, 161, 176, 176, 176], "frequencies_at_zone_boundary_cm-1": {"L": [55, 55, 108, 153, 153, 164, 183, 183, 190], "X": [78, 78, 118, 131, 137, 137, 198, 198, 202]}, "dispersion_cm-1": {"(ζ, 0, 0)": {"ζ = 0": [0, 0, 0, 161, 161, 161, 176, 176, 176], "ζ = 1/4*": [28, 28, 49, 156, 158, 158, 179, 180, 180], "ζ = 1/2": [52, 52, 87, 143, 151, 151, 187, 187, 189], "ζ = 3/4*": [70, 70, 110, 134, 142, 142, 195, 195, 198], "ζ = 1": [78, 78, 118, 131, 137, 137, 198, 198, 202]}, "(ζ, ζ, 0)": {"ζ = 0": [0, 0, 0, 161, 161, 161, 176, 176, 176], "ζ = 1/4*": [28, 39, 70, 152, 157, 158, 178, 181, 184], "ζ = 1/2": [54, 73, 99, 137, 151, 166, 184, 186, 195], "ζ = 3/4*": [72, 87, 102, 130, 142, 157, 193, 194, 201], "ζ = 1": [78, 78, 118, 131, 137, 137, 198, 198, 202]}, "(ζ, ζ, ζ)": {"ζ = 0": [0, 0, 0, 161, 161, 161, 176, 176, 176], "ζ = 1/8*": [20, 20, 47, 157, 159, 159, 177, 177, 180], "ζ = 1/4*": [38, 38, 84, 155, 155, 155, 180, 180, 186], "ζ = 3/8*": [51, 51, 103, 153, 153, 160, 182, 182, 190], "ζ = 1/2": [55, 55, 108, 153, 153, 164, 183, 183, 190]}}, "density_of_states": {"bin_width_cm-1": 20, "percent_of_modes": [0, 2, 7, 12, 6, 7, 8, 20, 7, 30, 2]}, "mean_frequency_cm-1": 138, "mean_frequency_by_element_cm-1": {"Mn": 169, "Pt": 104, "Sb": 141}, "debye_temperature_of_the_mean_frequency_K": 264, "widest_gap_cm-1": 9, "branch_groups": [{"branches": 3, "range_cm-1": [0, 118], "kinetic_energy_percent": {"Pt": 73, "Sb": 20}}, {"branches": 3, "range_cm-1": [127, 168], "kinetic_energy_percent": {"Sb": 60, "Mn": 27, "Pt": 12}}, {"branches": 3, "range_cm-1": [176, 202], "kinetic_energy_percent": {"Mn": 66, "Sb": 20, "Pt": 15}}], "zero_point_energy_meV_per_atom": 25.6, "vibrational_free_energy_meV_per_atom": {"50 K": 25, "100 K": 20, "200 K": -3, "298 K": -37, "600 K": -185, "1000 K": -441}, "vibrational_entropy_J_per_K_mol_atoms": {"50 K": 4.7, "100 K": 14.1, "200 K": 28.5, "298 K": 37.9, "600 K": 54.9, "1000 K": 67.6}, "isochoric_heat_capacity_J_per_K_mol_atoms": {"50 K": 9.0, "100 K": 17.9, "200 K": 22.8, "298 K": 23.9, "600 K": 24.7, "1000 K": 24.9}, "isochoric_specific_heat_at_298_K_J_per_g_K": 0.193, "mean_on_site_force_constant_N_per_m": {"Mn": 96, "Pt": 149, "Sb": 156}, "rms_displacement_along_one_axis_at_298_K_Å": {"Mn": 0.089, "Pt": 0.084, "Sb": 0.079}, "rms_displacement_along_one_axis_at_0_K_Å": {"Mn": 0.045, "Pt": 0.032, "Sb": 0.034}}, "structure": {"cell": {"a": 6.213}, "sites": [["Mn", "4a", 0, 0, 0], ["Pt", "4c", 0.25, 0.25, 0.25], ["Sb", "4b", 0.5, 0.5, 0.5]], "relaxed_in": "r²SCAN", "starting_structure": "a measured one from the Crystallography Open Database"}, "ground_state": {"method": "r²SCAN", "program": "dft", "energy_above_hull_meV_per_atom": 0, "magnetic_order": "ferromagnetic"}, "notes_on_the_results": {"notes": ["The zone's boundary is listed only where a wave doubles the cell. The softest mode there has 66% of its kinetic energy on Pt and 24% on Sb, and moves the atoms mostly across the wavevector. Pt moves furthest.", "The forces are those of its calculated ferromagnetic order at 0 K.", "The remaining notes are on the crystal's structure and ground state.", "Learned potentials relaxed some other structures of this formula and put them higher, and DFT didn't calculate them, so one may still be lower."]}, "run_times": {"this_property": ["r²SCAN single point (3 atoms, 3,456 k-points, spin-polarised): 32 s on 4 vCPUs (AMD EPYC).", "r²SCAN single point, 14 runs (spin-polarised): from 37 s (3 atoms, 3,456 k-points) to 4.1 min (12 atoms, 864 k-points) on 16 vCPUs (AMD EPYC), summing to 30 min.", "phonopy, phonon spectrum and thermal properties from given force constants (3 atoms): 2 s on 4 vCPUs (AMD EPYC).", "phonopy, phonon density of states from given force constants (3 atoms): 2 s on 4 vCPUs (AMD EPYC).", "phonopy, phonon dispersion from given force constants (3 atoms): 2 s on 4 vCPUs (AMD EPYC).", "Together these used 8.1 vCPU-hours."]}}